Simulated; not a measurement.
{"formula": "HoCuSi", "space_group": "P6_3/mmc", "property": "surface energy and work function", "of": {"face": "(0 0 0 1)", "terminations": ["CuSi, with Ho at 1.88 Å beneath it as cut", "Ho, with CuSi at 1.88 Å beneath it as cut"]}, "method": {"name": "r²SCAN on a slab", "program": "our DFT code", "known_error": "In our r²SCAN tests, work functions were 0.2 eV too low on average and up to 0.7 (37 faces of 16 crystals), and five elements' mean surface energies within 21% of measurement; compounds' are untested."}, "notes": ["The surface stress is rough: in our test on one face of a metal, it went from 0.8 to 1.9 N/m with the mesh and the thickness.", "The cut breaks 20.7 Ho–Cu (3.02 Å) and 20.7 Ho–Si (3.02 Å) bonds per nm², for the two new faces together.", "The slab's two sides differ, so its energy and stress are their means, and any pair of numbers is in the order of the terminations.", "The slab is bare and stoichiometric. A learned potential (PET-OMat) chose its cut and starting positions, from which r²SCAN relaxed it, with its middle held. A reconstruction may have been missed, and no other thickness was tried.", "The remaining notes are on the crystal's structure and ground state.", "Ho is calculated as trivalent, with its 4f electrons held in the core, so their moment and levels are left out. Its PAW file is pslibrary's, regenerated with an added f projector that was set by agreement with VASP."], "caution": "The crystal's structure or ground state is in some doubt; see the notes after the results.", "structure": {"cell": {"a": 4.096, "c": 7.502}, "sites": [["Ho", "2a", 0, 0, 0], ["Cu", "2c", "1/3", "2/3", 0.25], ["Si", "2d", "1/3", "2/3", 0.75]], "relaxed_in": "r²SCAN", "starting_structure": "a measured one from the Crystallography Open Database", "slab": {"atoms": 12, "thickness_A": 15.0, "surface_cell": {"a": 4.1, "b": 4.1, "gamma": 120.0}}}, "values": {"mean_surface_energy_J_per_m2": 1.88, "work_function_eV": [5.05, 3.37], "mean_tensile_surface_stress_averaged_over_directions_N_per_m": 1.8, "outer_atoms_move_out_from_slab_middle_A": [{"Cu": 0.01, "Si": -0.13}, {"Ho": -0.05}]}, "ground_state": {"method": "r²SCAN", "program": "our DFT code", "energy_above_hull_meV_per_atom": 0, "magnetic_order_without_4f_moments": "none"}, "notes_on_the_results": {"notes": ["Another cut of this face gives 1.73 J/m².", "The remaining notes are on the crystal's structure and ground state.", "Learned potentials relaxed some other structures of this formula and put them higher, and DFT didn't calculate them, so one may still be lower."]}, "run_times": {"this_property": ["The learned potential PET-OMat, first guess at the structure, which DFT may not use (6 atoms): 9 s on 4 vCPUs (AMD EPYC).", "The learned potential PET-OMat, screening and relaxations of candidate slabs, 3 runs (at most 112 atoms): from 29 s (1 face) to 5.0 min (13 faces) on 16 vCPUs (AMD EPYC), summing to 6.3 min.", "Our DFT code, r²SCAN relaxation in a fixed cell, 5 runs (cell with vacuum): from 19 s (12 atoms, 81 k-points, 6 steps) to 60 s (30 atoms, 36 k-points, 6 steps) on 16 vCPUs (AMD EPYC), summing to 3.1 min.", "Our DFT code, r²SCAN single point, 5 runs: from 24 s (12 atoms, 1,008 k-points) to 64 s (24 atoms, 112 k-points, cell with vacuum) on 16 vCPUs (AMD EPYC), summing to 4.0 min.", "Our DFT code, r²SCAN single point, 4 runs: from 12 s (6 atoms, 1,764 k-points) to 1.8 min (6 atoms, 2,184 k-points) on 4 vCPUs (AMD EPYC), summing to 4.3 min.", "Together these used 3.9 vCPU-hours.", "These runs were for 5 cuts of its faces together."]}}